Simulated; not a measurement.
{"formula": "AgHg2AlS4", "space_group": "I-42m", "property": "band gap under pressure", "method": {"name": "r²SCAN, from cells of slightly less and more volume with the shape and atoms relaxed, at 0 K", "program": "dft", "known_error": "In our tests of r²SCAN on nine mostly stiff crystals without moments, the gap's dE/d ln V was on average 1.0 eV from the measured one and its dE/dP 7 meV per GPa, though a soft crystal's error per GPa can be many times that."}, "notes": ["The slopes leave out spin–orbit coupling, which can change them.", "The remaining notes are on the crystal's structure and ground state.", "r²SCAN puts Cu's and Ag's filled d levels too high, so such a compound's gap is typically 0.6 to 1.1 eV too narrow, and can close."], "values": {"gap_slope_with_pressure_meV_per_GPa": 42.4, "gap_slope_with_log_volume_eV": -2.69, "least_direct_gap_slope_with_log_volume_eV": -2.47, "hydrostatic_bulk_modulus_GPa": 63.4}, "structure": {"cell": {"a": 5.837, "c": 11.056}, "sites": [["Ag", "2a", 0, 0, 0], ["Hg", "4d", 0, 0.5, 0.25], ["Al", "2b", 0, 0, 0.5], ["S", "8i", 0.2283, 0.2283, 0.3865]], "relaxed_in": "r²SCAN", "starting_structure": "a calculated one, made by putting other elements into a structure from the Materials Project or the Crystallography Open Database and relaxing it with the learned potential PET-OMat"}, "ground_state": {"method": "r²SCAN", "program": "dft", "energy_above_hull_meV_per_atom": 22, "band_gap_eV": 0.87, "band_gap_with_spin_orbit_eV": 0.84, "magnetic_order": "none"}, "notes_on_the_results": {"notes": ["With 2% less and more volume (steps of 0.02 in ln V), and the shape and atoms relaxed, the pressure changes by +1.33 and −1.21 GPa, which is a bulk modulus of 63.4 GPa. Each 1% of volume changes a by 0.29% and c by 0.43%.", "The r²SCAN gap changes by +54 meV when squeezed and by −54 meV when stretched, so dE/d ln V is −2.69 eV and dE/dP is 42.4 meV per GPa.", "The least direct gap changes by +51 meV when squeezed and by −48 meV when stretched, so its dE/d ln V is −2.47 eV and its dE/dP is 39.0 meV per GPa."]}, "run_times": {"this_property": ["r²SCAN relaxation in a fixed cell, 7 runs (8 atoms, 200 k-points): from 10 s (1 step) to 16 s (3 steps) on 4 vCPUs (AMD EPYC), summing to 88 s.", "r²SCAN single point with band energies, 3 runs (8 atoms, 147 k-points, bands at 39 k-points): 10 to 11 s each on 4 vCPUs (AMD EPYC), summing to 31 s.", "Together these used 7.9 vCPU-minutes."]}}